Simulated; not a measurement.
{"formula": "C20H18Br2O4", "space_group": "P-1", "property": "electric field gradients and quadrupole couplings", "method": {"name": "r²SCAN+rVV10", "program": "dft", "known_error": "In our tests on 74 crystals, 83 quadrupole couplings of various elements lay typically 10% from the measured ones, and within 25% four times in five, though small ones can be far off."}, "notes": ["The gradients are for atoms at rest. Vzz is the tensor's principal value of largest size. A coupling is the size of eQVzz/h, for the isotope's tabulated quadrupole moment Q (Stone, IAEA, INDC(NDS)-0833, 2021). A site's number counts its element's sites in the structure's order.", "Our tests had no ²H. Where water or a CH₃, NH₃ or NH₄ group turns, a measured coupling is an average, and can be far smaller.", "The remaining notes are on the crystal's structure and ground state.", "In a crystal of molecules, the gap in r²SCAN+rVV10 was typically 35 to 45% narrower than by G₀W₀ in our tests."], "caution": "Some of these results are doubtful; see the notes after them.", "structure": {"cell": {"a": 5.485, "b": 7.103, "c": 12.241, "alpha": 75.06, "beta": 80.67, "gamma": 81.32}, "sites": [["C", "2i", 0.0031, 0.0083, 0.0539], ["C", "2i", 0.0017, 0.2167, 0.7517], ["C", "2i", 0.1062, 0.812, 0.9072], ["C", "2i", 0.1104, 0.634, 0.328], ["C", "2i", 0.1265, 0.8531, 0.1401], ["C", "2i", 0.1862, 0.8416, 0.5735], ["C", "2i", 0.3549, 0.5541, 0.3023], ["C", "2i", 0.3742, 0.7766, 0.1166], ["C", "2i", 0.4642, 0.3896, 0.3883], ["C", "2i", 0.4876, 0.6277, 0.1961], ["H", "2i", 0.0052, 0.5777, 0.4097], ["H", "2i", 0.0007, 0.8693, 0.6177], ["H", "2i", 0.1934, 0.1597, 0.7302], ["H", "2i", 0.1954, 0.6976, 0.9702], ["H", "2i", 0.1769, 0.7973, 0.4956], ["H", "2i", 0.2275, 0.8414, 0.8265], ["H", "2i", 0.2842, 0.9715, 0.5535], ["H", "2i", 0.3211, 0.4311, 0.8242], ["H", "2i", 0.4791, 0.8334, 0.0347], ["O", "2i", 0.3095, 0.6836, 0.652], ["O", "2i", 0.3619, 0.325, 0.4837], ["Br", "2i", 0.1624, 0.3153, 0.1279]], "relaxed_in": "r²SCAN+rVV10", "starting_structure": "a measured one from the Crystallography Open Database"}, "values": {"sites": {"C1": {"Vzz_1e21_V_per_m2": 2.14, "asymmetry": 0.5}, "C2": {"Vzz_1e21_V_per_m2": 2.83, "asymmetry": 0.15}, "C3": {"Vzz_1e21_V_per_m2": 4.7, "asymmetry": 0.29}, "C4": {"Vzz_1e21_V_per_m2": 3.57, "asymmetry": 0.12}, "C5": {"Vzz_1e21_V_per_m2": 2.78, "asymmetry": 0.43}, "C6": {"Vzz_1e21_V_per_m2": 4.97, "asymmetry": 0.01}, "C7": {"Vzz_1e21_V_per_m2": 2.17, "asymmetry": 0.73}, "C8": {"Vzz_1e21_V_per_m2": 2.83, "asymmetry": 0.15}, "C9": {"Vzz_1e21_V_per_m2": -3.4, "asymmetry": 0.92}, "C10": {"Vzz_1e21_V_per_m2": 3.39, "asymmetry": 0.1}, "H1": {"Vzz_1e21_V_per_m2": 2.82, "asymmetry": 0.03, "isotope": "2H", "quadrupole_coupling_size_MHz": 0.195, "highest_NQR_line_MHz": 0.148}, "H2": {"Vzz_1e21_V_per_m2": 2.77, "asymmetry": 0.09, "isotope": "2H", "quadrupole_coupling_size_MHz": 0.192, "highest_NQR_line_MHz": 0.148}, "H3": {"Vzz_1e21_V_per_m2": 2.86, "asymmetry": 0.06, "isotope": "2H", "quadrupole_coupling_size_MHz": 0.198, "highest_NQR_line_MHz": 0.151}, "H4": {"Vzz_1e21_V_per_m2": 2.76, "asymmetry": 0.04, "isotope": "2H", "quadrupole_coupling_size_MHz": 0.191, "highest_NQR_line_MHz": 0.145}, "H5": {"Vzz_1e21_V_per_m2": 2.74, "asymmetry": 0.1, "isotope": "2H", "quadrupole_coupling_size_MHz": 0.189, "highest_NQR_line_MHz": 0.147}, "H6": {"Vzz_1e21_V_per_m2": 2.76, "asymmetry": 0.02, "isotope": "2H", "quadrupole_coupling_size_MHz": 0.191, "highest_NQR_line_MHz": 0.144}, "H7": {"Vzz_1e21_V_per_m2": 2.66, "asymmetry": 0.09, "isotope": "2H", "quadrupole_coupling_size_MHz": 0.184, "highest_NQR_line_MHz": 0.142}, "H8": {"Vzz_1e21_V_per_m2": 2.82, "asymmetry": 0.04, "isotope": "2H", "quadrupole_coupling_size_MHz": 0.195, "highest_NQR_line_MHz": 0.148}, "H9": {"Vzz_1e21_V_per_m2": 2.84, "asymmetry": 0.06, "isotope": "2H", "quadrupole_coupling_size_MHz": 0.196, "highest_NQR_line_MHz": 0.15}, "O1": {"Vzz_1e21_V_per_m2": 15.7, "asymmetry": 0.35, "isotope": "17O", "quadrupole_coupling_size_MHz": 9.7, "highest_NQR_line_MHz": 2.84}, "O2": {"Vzz_1e21_V_per_m2": -14.6, "asymmetry": 0.05, "isotope": "17O", "quadrupole_coupling_size_MHz": 9.04, "highest_NQR_line_MHz": 2.71}, "Br": {"Vzz_1e21_V_per_m2": 72.2, "asymmetry": 0.03, "Vzz_axis": "towards a neighbouring C", "isotope": "79Br", "quadrupole_coupling_size_MHz": 539, "highest_NQR_line_MHz": 269}}}, "ground_state": {"method": "r²SCAN+rVV10", "program": "dft", "energy_above_hull_meV_per_atom": 208, "magnetic_order": "none"}, "notes_on_the_results": {"notes": ["By Löwdin's projections, Br's p orbital along the axis of Vzz holds 1.23 electrons, and the two across it 1.96 each on average. These counts move charge from anions to cations, so they compare only between sites with like neighbours, and to about 0.03 electron. In our tests such counts followed large changes of a gradient, but not always those of about 10%.", "Where the asymmetry is near 1, Vzz's sign and axis say little.", "The remaining notes are on the crystal's structure and ground state.", "Its volume ends 5% smaller than in the measured structure from which it began. The calculation leaves out thermal and zero-point expansion."]}, "run_times": {"this_property": ["r²SCAN+rVV10 single point with electric field gradients (44 atoms, 105 k-points): 10 s on 16 vCPUs (AMD EPYC).", "r²SCAN+rVV10 single point (44 atoms, 105 k-points): 14 s on 16 vCPUs (AMD EPYC).", "Together these used 6.4 vCPU-minutes."]}}